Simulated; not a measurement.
{"material": "amorphous SiO₂/largely crystalline HfO₂ with an oxide layer of 75% Rb and 25% Ti", "family": "dipole layers between amorphous silica and largely crystalline hafnia", "design": {"dopant": "Ti", "codopant": "Rb", "share": 75}, "added_cations_1e14_per_cm2": {"Rb": 5.44, "Ti": 1.81}, "method": "Learned potentials made this structure. NEP89 quenched the two films, and PET-MAD relaxed them, and then, with every mass set to 25 u, melted the middle of the stack at 5000 K, held it at 3200 K for 4.5 ps, cooled it to 1400 K in 9 ps and then to 100 K, and relaxed it. r²SCAN at 500 eV (PAW, Γ point, dipole correction) then relaxed it for up to 12 steps, towards 0.12 eV/Å. Atoms tagged 0 stayed where the potentials put them, and those tagged 2 moved as one body. The undoped stacks' and crystalline oxides' values were calculated beforehand in the DFT code, with the same PAW files. A threshold shift is the vacuum step of a blank, which is the same stack with a layer of HfO₂, less this stack's.", "check_against_measurements": "This method missed its check: for six elements, differences between mean shifts were 0.32 V off, where 0.25 was allowed and predicting no change gives 0.44. That supports a large change's direction, and not its size. The other quantities are unchecked. No measured shift was compared for Rb. Measured with Ti alone, in other stacks: about +0.25 V for 1 nm of its oxide (Maeng et al., Applied Physics Letters 96, 082905, 2010).", "limits": "There is no silicon channel, gate metal or fixed charge, and the layer was put at the interface by hand. The potentials have no explicit long-range electrostatics. PET-MAD's energies favour large dipoles more than r²SCAN's do, so it probably exaggerates differences between layers. The slab's free faces can set its gap. The melt's height is fixed by an assumed volume for each oxide, which the added thickness mostly repeats.", "note": "This is one small glass. Its step scatters from glass to glass by 0.6 to 1.2 V, depending on the layer, so only the mean of many is a prediction. A state's shares are as the DFT code divides it among the atoms, and another division would give other shares.", "zero_of_the_shifts": "The blank only adds HfO₂ to HfO₂, which should shift nothing, yet its vacuum step lies 0.26 ± 0.05 V from that of the stack with no layer, for an unknown cause. So the zero of these shifts is unsure by about that much, and those from the blank were mostly more negative than the measured ones.", "threshold_shift_of_all_cells_V": {"mean": -1.564, "standard_error": 0.106, "cells": 126, "mean_from_the_stack_with_no_layer": -1.302}, "r2SCAN": {"vacuum_step_hafnia_less_silica_eV": -1.335, "slab_gap_eV": 2.954, "highest_filled_state_shares": {"O": 0.94, "Si": 0.05, "Hf": 0.0, "Rb": 0.01, "Ti": 0.0}, "lowest_empty_state_shares": {"O": 0.21, "Si": 0.0, "Hf": 0.07, "Rb": 0.0, "Ti": 0.72}, "threshold_shift_V": -0.305, "largest_force_left_eV_per_angstrom": 0.504, "dopants": {"Rb": {"effective_coordination_number": 6.0, "oxygen_bond_angstrom": 2.971, "share_of_its_oxygens_on_Si": 0.42, "share_of_its_oxygens_on_Hf": 0.69}, "Ti": {"effective_coordination_number": 4.08, "oxygen_bond_angstrom": 1.84, "share_of_its_oxygens_on_Si": 0.11, "share_of_its_oxygens_on_Hf": 0.89}}, "Si_O_Si_bridges": 45, "oxygens_on_one_Si": 7, "O_O_bonds": 0}, "HSE06_on_that_structure": {"vacuum_step_hafnia_less_silica_eV": -1.471, "slab_gap_eV": 4.282}, "structure_from_the_learned_potentials": {"cell_angstrom": [10.5, 10.5, 29.0], "elements": "O O Si O Si O Si O O O O Si O Si O O Si O O O O O O Si O O O O Si O O O Si Si Si O O Si O O Si O Si O O Si Si O O Si O Si Si O Si Si O O O O O O O O O O O Si O O Si Si O O Hf Hf O O O Hf Hf O O O O Hf Hf O Hf O Hf Hf O O O O O O O Hf Hf O O O O O O O O O Hf Hf O O O Hf Hf O O Hf O Hf O O O O Hf O Hf Hf O Hf Hf O O O O O Hf O Hf O O O O Rb Rb O Ti Ti O O Rb Rb O Rb O O Rb", "tags": "000011001110110101010000001100001000010110110011101011110100011001001010111221221112122122212111212211112111122112121222212221112221122212121221111111111111111", "positions_angstrom": [[2.664, 7.051, 7.32], [5.564, 3.476, 7.791], [6.219, 0.589, 6.821], [2.446, 10.055, 8.731], [4.053, 3.443, 11.783], [6.379, 0.984, 10.412], [6.163, 3.412, 6.291], [1.375, 8.033, 5.287], [8.232, 9.764, 11.147], [6.679, 6.617, 9.848], [10.487, 7.742, 12.034], [8.824, 4.387, 7.109], [5.145, 6.993, 12.044], [7.186, 3.844, 11.553], [7.292, 1.156, 7.933], [0.609, 5.517, 10.654], [5.41, 6.345, 5.797], [4.091, 7.115, 9.665], [6.736, 7.254, 5.488], [9.271, 7.005, 9.706], [0.376, 8.959, 7.538], [8.032, 5.595, 7.789], [9.531, 3.603, 8.349], [0.558, 3.048, 8.371], [3.46, 4.846, 8.369], [6.916, 9.828, 6.087], [7.523, 5.261, 12.26], [7.208, 3.381, 9.974], [0.179, 8.973, 5.94], [4.008, 6.889, 5.103], [3.392, 2.081, 8.391], [5.607, 4.732, 5.473], [1.201, 4.127, 11.103], [7.649, 8.38, 6.279], [3.836, 6.4, 8.247], [9.908, 4.815, 5.968], [5.872, 1.86, 5.824], [9.486, 0.243, 10.821], [5.21, 6.528, 7.396], [0.212, 10.096, 10.024], [9.639, 2.434, 12.755], [7.77, 8.082, 7.889], [5.452, 7.439, 10.51], [1.287, 7.815, 9.716], [9.162, 8.438, 5.641], [3.307, 0.58, 7.769], [7.948, 6.81, 8.853], [10.027, 0.933, 12.211], [0.314, 3.448, 12.278], [0.934, 4.253, 5.863], [2.722, 4.435, 11.653], [4.21, 3.451, 8.655], [7.42, 1.793, 9.463], [3.533, 2.396, 12.889], [1.067, 9.216, 8.963], [6.613, 10.136, 11.329], [0.987, 2.714, 5.241], [4.421, 3.201, 10.234], [1.383, 4.032, 7.392], [1.86, 5.415, 5.229], [4.829, 0.07, 7.517], [1.183, 3.066, 9.859], [8.946, 1.438, 9.873], [2.594, 0.757, 6.314], [7.766, 3.491, 6.309], [8.121, 2.725, 12.258], [0.278, 0.039, 5.434], [2.464, 6.873, 5.7], [5.733, 9.018, 10.485], [0.528, 1.597, 7.623], [0.107, 7.076, 10.635], [1.073, 1.298, 6.093], [3.563, 1.325, 19.103], [7.68, 1.175, 19.239], [1.213, 6.214, 16.376], [2.567, 8.598, 23.476], [1.097, 8.601, 22.083], [0.382, 0.114, 20.313], [9.067, 8.609, 21.875], [2.569, 1.596, 23.476], [4.929, 6.758, 16.734], [2.533, 10.075, 16.324], [3.112, 6.692, 16.175], [1.421, 10.349, 23.897], [2.628, 9.129, 19.508], [2.568, 5.094, 23.474], [10.485, 3.347, 22.36], [1.261, 1.517, 18.165], [7.822, 5.099, 23.46], [3.866, 6.846, 23.846], [5.231, 6.848, 22.37], [0.721, 9.335, 16.44], [3.865, 10.347, 23.851], [5.253, 1.076, 17.366], [5.015, 8.274, 18.026], [2.565, 3.707, 19.908], [9.068, 1.598, 21.878], [1.62, 2.023, 15.465], [1.1, 5.096, 22.077], [5.229, 10.348, 22.373], [0.989, 5.06, 19.579], [9.334, 2.305, 17.271], [10.002, 0.142, 15.534], [0.08, 6.848, 20.23], [3.814, 8.602, 21.89], [4.209, 4.922, 14.017], [5.037, 6.876, 20.288], [5.358, 3.297, 20.121], [3.871, 2.946, 16.125], [6.343, 8.599, 22.077], [5.232, 3.347, 22.37], [5.65, 1.401, 19.232], [0.071, 3.088, 20.121], [6.345, 1.596, 22.084], [5.259, 5.296, 17.98], [10.486, 6.848, 22.359], [0.731, 8.669, 19.546], [9.118, 6.851, 23.828], [6.675, 10.346, 23.895], [7.82, 8.599, 23.462], [9.071, 5.1, 21.875], [5.844, 5.768, 13.404], [1.421, 3.348, 23.897], [9.116, 10.351, 23.839], [3.817, 1.595, 21.89], [0.45, 7.731, 15.3], [3.152, 1.313, 17.074], [9.491, 2.576, 14.344], [7.823, 1.597, 23.466], [10.483, 10.351, 22.363], [3.865, 3.344, 23.846], [2.837, 3.503, 14.6], [1.938, 1.816, 20.045], [6.345, 5.099, 22.076], [6.676, 3.352, 23.891], [1.424, 6.845, 23.891], [2.624, 6.094, 19.152], [9.116, 3.35, 23.831], [9.616, 1.242, 18.921], [3.817, 5.094, 21.89], [4.223, 5.035, 19.688], [1.099, 1.599, 22.081], [6.677, 6.85, 23.89], [6.149, 10.246, 12.816], [6.166, 6.71, 15.13], [8.618, 8.513, 13.757], [7.922, 4.434, 19.129], [5.627, 3.82, 12.222], [10.328, 1.884, 15.796], [4.302, 8.576, 19.702], [0.981, 7.822, 17.788], [1.428, 4.835, 14.961], [3.213, 10.379, 11.834], [7.62, 8.557, 19.432], [0.287, 5.082, 17.783], [6.462, 1.547, 14.857], [9.977, 9.796, 18.187], [5.3, 10.106, 20.191], [2.31, 6.999, 13.169]]}, "structure_after_r2SCAN": {"cell_angstrom": [10.5, 10.5, 29.0], "elements": "O O Si O Si O Si O O O O Si O Si O O Si O O O O O O Si O O O O Si O O O Si Si Si O O Si O O Si O Si O O Si Si O O Si O Si Si O Si Si O O O O O O O O O O O Si O O Si Si O O Hf Hf O O O Hf Hf O O O O Hf Hf O Hf O Hf Hf O O O O O O O Hf Hf O O O O O O O O O Hf Hf O O O Hf Hf O O Hf O Hf O O O O Hf O Hf Hf O Hf Hf O O O O O Hf O Hf O O O O Rb Rb O Ti Ti O O Rb Rb O Rb O O Rb", "tags": "000011001110110101010000001100001000010110110011101011110100011001001010111221221112122122212111212211112111122112121222212221112221122212121221111111111111111", "positions_angstrom": [[2.664, 7.051, 7.32], [5.564, 3.476, 7.791], [6.219, 0.589, 6.821], [2.446, 10.055, 8.731], [4.16, 3.454, 11.87], [6.5, 0.853, 10.476], [6.163, 3.412, 6.291], [1.375, 8.033, 5.287], [8.307, 9.562, 11.111], [6.728, 6.596, 9.827], [10.67, 7.624, 11.99], [8.824, 4.387, 7.109], [5.3, 6.808, 12.032], [7.397, 3.601, 11.471], [7.292, 1.156, 7.933], [0.543, 5.348, 10.658], [5.41, 6.345, 5.797], [4.117, 7.089, 9.682], [6.736, 7.254, 5.488], [9.327, 6.987, 9.685], [0.376, 8.959, 7.538], [8.032, 5.595, 7.789], [9.531, 3.603, 8.349], [0.558, 3.048, 8.371], [3.46, 4.846, 8.369], [6.916, 9.828, 6.087], [7.707, 5.078, 12.057], [7.374, 3.211, 9.903], [0.179, 8.973, 5.94], [4.008, 6.889, 5.103], [3.392, 2.081, 8.391], [5.607, 4.732, 5.473], [1.188, 3.969, 11.113], [7.649, 8.38, 6.279], [3.836, 6.4, 8.247], [9.908, 4.815, 5.968], [5.872, 1.86, 5.824], [9.559, 0.039, 10.789], [5.21, 6.528, 7.396], [0.309, 9.892, 10.058], [9.797, 2.157, 12.78], [7.77, 8.082, 7.889], [5.496, 7.364, 10.516], [1.356, 7.645, 9.614], [9.162, 8.438, 5.641], [3.307, 0.58, 7.769], [7.991, 6.809, 8.844], [10.163, 0.691, 12.166], [0.385, 3.26, 12.338], [0.934, 4.253, 5.863], [2.683, 4.254, 11.584], [4.21, 3.451, 8.655], [7.511, 1.626, 9.471], [3.675, 2.118, 12.671], [1.137, 9.094, 8.934], [6.711, 9.991, 11.38], [0.987, 2.714, 5.241], [4.53, 3.372, 10.245], [1.383, 4.032, 7.392], [1.86, 5.415, 5.229], [4.829, 0.07, 7.517], [1.132, 2.934, 9.859], [9.038, 1.219, 9.82], [2.594, 0.757, 6.314], [7.766, 3.491, 6.309], [8.326, 2.528, 12.242], [0.278, 0.039, 5.434], [2.464, 6.873, 5.7], [5.733, 8.947, 10.558], [0.528, 1.597, 7.623], [0.182, 6.942, 10.587], [1.073, 1.298, 6.093], [4.758, 0.472, 19.147], [8.85, 0.548, 19.21], [1.992, 5.617, 16.389], [3.845, 7.911, 23.468], [2.374, 7.914, 22.074], [1.632, -0.532, 20.3], [10.345, 7.922, 21.867], [3.847, 0.909, 23.467], [5.69, 6.008, 16.776], [3.351, 9.578, 16.224], [3.92, 5.724, 16.1], [2.699, 9.662, 23.888], [3.821, 8.378, 19.555], [3.846, 4.407, 23.465], [11.762, 2.66, 22.352], [2.485, 0.946, 18.207], [9.099, 4.412, 23.452], [5.144, 6.16, 23.838], [6.509, 6.161, 22.362], [1.535, 8.792, 16.412], [5.143, 9.66, 23.843], [6.334, 0.679, 17.289], [6.016, 7.583, 17.966], [3.808, 3.011, 19.92], [10.346, 0.911, 21.87], [1.89, 1.372, 14.844], [2.378, 4.41, 22.069], [6.507, 9.661, 22.365], [2.209, 4.385, 19.602], [10.513, 1.7, 17.308], [10.584, -0.59, 15.54], [1.383, 6.19, 20.241], [5.091, 7.915, 21.882], [4.273, 4.465, 13.378], [6.286, 6.184, 20.256], [6.585, 2.606, 20.099], [4.279, 2.232, 15.958], [7.621, 7.912, 22.069], [6.51, 2.66, 22.362], [6.821, 0.757, 19.178], [1.29, 2.428, 20.137], [7.623, 0.909, 22.075], [6.335, 4.545, 17.893], [11.764, 6.162, 22.351], [1.922, 8.029, 19.53], [10.396, 6.164, 23.82], [7.953, 9.659, 23.887], [9.098, 7.913, 23.454], [10.349, 4.413, 21.867], [6.053, 5.406, 13.182], [2.699, 2.661, 23.889], [10.394, 9.664, 23.83], [5.095, 0.908, 21.881], [1.186, 7.161, 15.365], [4.216, 0.618, 17.116], [9.618, 2.038, 14.377], [9.101, 0.91, 23.458], [11.761, 9.664, 22.355], [5.143, 2.657, 23.838], [3.129, 2.894, 14.509], [3.189, 1.127, 20.066], [7.623, 4.412, 22.068], [7.954, 2.665, 23.883], [2.701, 6.159, 23.883], [3.848, 5.367, 19.039], [10.394, 2.663, 23.823], [10.802, 0.666, 18.966], [5.095, 4.407, 21.882], [5.43, 4.34, 19.677], [2.377, 0.912, 22.073], [7.955, 6.163, 23.882], [6.389, 10.037, 12.902], [6.597, 5.954, 15.004], [8.881, 8.288, 13.787], [9.112, 3.816, 19.044], [5.927, 3.453, 12.193], [10.774, 1.192, 15.559], [5.521, 7.897, 19.713], [2.086, 7.284, 17.736], [1.796, 4.234, 14.999], [2.967, 10.22, 11.732], [8.821, 7.882, 19.39], [1.275, 4.519, 17.926], [6.759, 1.524, 14.586], [11.073, 9.224, 18.233], [6.578, 9.406, 20.145], [2.499, 6.686, 12.983]]}, "run_times": ["melt and quench of 2 cells with the learned potential PET-MAD, 64 runs (159 atoms): 2,963 to 5,869 s each on 4 vCPUs (AMD EPYC, Intel Xeon).", "r²SCAN relaxation, 126 runs (159 atoms): 98 to 1,283 s each on 16 vCPUs (AMD EPYC, Intel Xeon).", "HSE06 single point, 4 runs (159 atoms): 597 to 708 s each on 16 vCPUs (AMD EPYC)."]}